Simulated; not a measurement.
{"formula": "KPuIrO6", "space_group": "Imma", "property": "orbital make-up of the electronic states", "method": {"name": "r²SCAN+U (U = 1 eV on Pu), with Löwdin's projections of the states", "program": "dft", "known_error": "We haven't tested it with a U on an f shell, and without a U another choice of orbitals often changes a share by 10 to 60% of itself, and typically moves a centre by 0.1 eV, or by 0.3 for an early metal's d and 0.7 for a metal's p."}, "notes": ["The DFT code projects the states on free atoms' orbitals, made orthogonal by Löwdin's method, and our own script averages over energy, so counts and shares are approximate.", "A shell's centre is the mean energy of the middle 80% of its filled states, over all its element's atoms, and its marks are the means around their 10% and 90% points. Its count includes its share of the bonds, so a formally empty shell has one too.", "What a shell has below the lowest energy that is counted, as in the 2s bands of N, O and F, is left out, so its count can be short.", "Energies are from the Fermi level, and states are counted down to −12 eV, or −17 for K 3p. A shell may have gaps between its marks, so its centre is a mean and needn't be a level. Weight in a distant band can pull a mark far out, and the centre too.", "The U lowers the filled states of the shell that it acts on and raises the empty ones, so these figures depend on its size.", "In reality the 5f states of Pu are much changed by spin–orbit coupling and by correlation, which are left out, so their figures are only a rough guide.", "Densities of states are of both spins, and are converged to about 5%, except beside narrow peaks and in dips. Those at the Fermi level are averaged over about 0.1 eV, so beside a steep edge they take in its tail.", "The empty d shell of K isn't projected on, though those of Ca, Sr and Ba are. So the other atoms' figures take in part of that weight, and can read up to about a fifth higher than they would beside one of those three.", "The rest of the states lies in shells that aren't named, such as most elements' outer s, or in no orbital, as between the atoms. Most metals' empty p shells aren't projected on, so their neighbours' counts and shares take in part of that weight.", "The d shell of Pu is wide enough to take in part of the neighbours' states, so its weight in the filled states and at the Fermi level can be too high.", "These states are calculated without spin–orbit coupling, which would split Ir 5d.", "The remaining notes are on the crystal's structure and ground state.", "The magnetic orders were compared without spin–orbit coupling, which is strong on Ir, and can change which is lowest.", "r²SCAN+U can choose the wrong magnetic order, or give one to a crystal that really has none."], "caution": "The crystal's structure or ground state is in some doubt; see the notes after the results.", "values": {"filled_shells": {"K 3p": {"electrons_per_atom": 6.0, "centre_eV": -13.4, "lower_mark_eV": -13.4, "upper_mark_eV": -13.4}, "Pu 6d": {"electrons_per_atom": 1.5, "centre_eV": -4.13, "lower_mark_eV": -6.5, "upper_mark_eV": -2.2}, "Pu 5f": {"electrons_per_atom": 4.7, "centre_eV": -2.42, "lower_mark_eV": -4.2, "upper_mark_eV": -0.7}, "Ir 5d": {"electrons_per_atom": 6.2, "centre_eV": -4.61, "lower_mark_eV": -7.3, "upper_mark_eV": -0.5}, "O 2p": {"electrons_per_atom": 4.6, "centre_eV": -3.52, "lower_mark_eV": -6.5, "upper_mark_eV": -1.4}}, "states_at_the_fermi_level_per_eV_per_atom": 0.17, "mean_states_per_eV_per_atom_in_ranges_from_the_fermi_level": {"−1.5 to 0 eV": 0.43, "−0.3 to 0 eV": 0.24, "0 to 0.3 eV": 0.16, "0 to 1.5 eV": 0.42}, "shares_at_the_fermi_level_percent": {"O 2p": 40, "Ir 5d": 37, "Pu 5f": 18, "Pu 6d": 2, "the rest": 3}, "states_at_the_fermi_level_per_eV_per_atom_of_its_element": {"Pu 6d": 0.024, "Pu 5f": 0.28, "Ir 5d": 0.59, "O 2p": 0.11}}, "structure": {"cell": {"a": 7.194, "b": 7.816, "c": 10.484}, "sites": [["K", "4e", 0, 0.25, 0.5768], ["Pu", "4a", 0, 0, 0], ["Ir", "4c", 0.25, 0.25, 0.25], ["O", "4e", 0, 0.25, 0.3039], ["O", "4e", 0, 0.25, 0.9269], ["O", "16j", 0.2082, 0.0733, 0.1229]], "relaxed_in": "r²SCAN+U (U = 1 eV on Pu)", "starting_structure": "a calculated one from the Alexandria database"}, "ground_state": {"method": "r²SCAN+U", "program": "dft", "energy_above_hull_meV_per_atom": 129, "magnetic_order": "ferrimagnetic"}, "notes_on_the_results": {"notes": ["Within 1.5 eV of the Fermi level the density of states, per eV and atom and averaged over about 0.1 eV, is highest (0.72) at the upper end of that range. Within 1.5 eV of the Fermi level it is lowest (0.15) at +0.10 eV.", "The remaining notes are on the crystal's structure and ground state.", "The ground state's moments on plutonium are the spins alone, without the orbital moments that spin–orbit coupling brings. The real moments on plutonium, and their order, may be quite different, or they may vanish.", "The electrons with a U may settle in several states, and this is the lowest that a search found in this cell.", "The crystal comes out as a metal with its U, which suits insulators: a U favours moments, and an order of charges or orbitals that would open a gap can be missed."]}, "run_times": {"this_property": ["r²SCAN+U single point with density of states (18 atoms, 6×6×6 k-mesh, 11×11×11 k-mesh for the density of states, spin-polarised): 4.6 min on 16 vCPUs (Intel Xeon)."]}}